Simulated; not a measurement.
{"property": "formation energy and charge levels of a defect in a 2D semiconductor or insulator", "host": "monolayer PdS₂ (pentagonal)", "formula": "PdS2", "defect": "vanadium (V) on a site of Pd", "symbol": "V_Pd", "series": ["Atoms on a site of Pd, in monolayer PdS₂, with what is put in changing", "Monolayers with V on the site of a cation, with the host changing"], "method": "Plane-wave PAW DFT in our DFT code, on a free-standing monolayer that repeats only in its plane, with no symmetry and no vibrations. r²SCAN+rVV10 made 105 rough relaxations in a cell of 48 sites at one k-point, from different sites, remade bonds, random moves and net spins, and from the lowest neutral shapes among 120 relaxations in a learned potential. The search had no starts from the learned potential PET-MAD. In 3,051 other cases its starts gave a neutral form over 0.1 eV (4% of a typical gap) below the other first starts' in 1.0%, and such a form of another defect in 2.4%. That test covered only neutral states. r²SCAN+rVV10 relaxed the lowest few at each charge in the main cell of 72 sites at Γ, and HSE06, which has no dispersion here, relaxed the lowest few of those, and each charge's shape at the next. r²SCAN+rVV10 also tried HSE06's lowest. rev-vdW-DF2 relaxed only r²SCAN+rVV10's lowest, or failing that HSE06's. Each of these three functionals has its own lattice, which is held. Forces were brought under 0.025 eV/Å. The charges from −2 to +2 were tried. The screened hybrid is a single point on HSE06's structure. It is r²SCAN with a share of exact exchange that follows the sheet's calculated screening, from 7% at short range to 100% at long range. Spin–orbit coupling is only in the values that name it, which are single points with any moment along the normal. Each listed charge's lowest state in the main cell was tested by our DFT code's search for lower electronic states. A charged cell is corrected to a lone defect by our own form of the dielectric-slab correction (after Komsa and others, Phys. Rev. X 4, 031044), with r²SCAN+rVV10's static polarisabilities and the far atoms' potentials.", "lab_check_and_known_error": "This kind missed its lab check for levels, sites and ionisation energies, and passed it for the type of doping. The levels were measured by tunnelling in Mo and W dichalcogenides on substrates, while these sheets are free, and are themselves uncertain by 0.1 to 0.35 eV. With spin–orbit shifts added, HSE06's one-electron levels missed 21 measured depths by 0.30 eV on average (14% of the gap, against a mark of 10%), mostly by being shallower, and ordered 87% of clearly different pairs rightly. Its charge transition levels missed 12 by 0.29 eV (15%), the screened hybrid's by 0.27 (14%), and both ordered only 55% rightly. HSE06 had the measured type of doping in 24 of 26 cases, and the site, shape or spin in 10 of 14, some of them measured on thicker crystals, and two hosts' ionisation energies missed by 3% on average. Before doubtful measurements were set aside those were 25 of 29, 10 of 15 and, for three hosts, 6%. No formation energy was checked against a measurement. In r²SCAN+rVV10, and mostly in Mo and W dichalcogenides, a cell about twice as large moved formation energies and levels by 0.02 eV on average (under 1% of the mean energy or gap), though a shallow carrier's can move by 0.2. In that functional VASP repeated 49 formation energies to 0.02 eV on average (0.7% of their mean size), and 99 levels to under 0.01 eV (0.3% of the gap). In 59 cases from across this kind, a search with three times the starts found an HSE06 state that was over 0.1 eV lower (4% of a typical gap) at 10 of 195 charges, by up to 0.85 eV, though at none in a Mo or W dichalcogenide.", "definitions": "A defect counts as named while its guests stay near their sites and no other atom leaves its own by most of a bond. Other defects of the same atoms, such as swaps, weren't searched in full. Charge transition levels are thermodynamic, between the lowest shapes and spins found at each charge, and include the weakly screened energy of charging a sheet in vacuum. Of the band gaps, only the screened hybrid's and G₀W₀'s have that energy too, so a level just beyond another method's edge (a negative depth) can be inside a free sheet's gap. The screened hybrid's depths can be a few tenths of an eV too large, as its gap is mostly wider than G₀W₀'s and lacks spin–orbit coupling. A substrate or a dielectric would narrow the gap, and make donors and acceptors shallower. A carrier spreads over the cell if its mean weight on the outer half of the atoms is over 60% of that on all. A charge that is only such a carrier isn't counted, and a method that doesn't hold a charge has no value for its levels. A defect that is positive at mid-gap acts as a donor, and one that is negative as an acceptor, while a neutral one may still be a deep trap. There two charges are given where a level lies within 0.1 eV, and a neutral defect's spread carrier counts as given up. The screening length is 2π times the in-plane polarisability. One-electron levels are Kohn–Sham eigenvalues above that method's valence band, aligned by the far atoms with no charge correction. They're among the ten bands on either side of the last filled one, less those that spread over the cell. Without spin or spin–orbit coupling each holds two electrons. HSE06's solid reservoirs have r²SCAN+rVV10's cells, which are scaled to its own minimum unless they hold layers, chains or molecules. In a limit that is rich in one of the host's elements, the monolayer sets the other's, and no further compound is considered. A method in which the monolayer is unstable against its elements has no such limits. Heights count from the bent sheet, and nearest atoms are in Å from the defect's middle, with z along the normal. Moments are Hirshfeld's. A small v is a vacancy.", "notes": ["HSE06 suits metals poorly, so its formation energies that rest on metallic Pd are less sure, though the levels don't rest on that. In HSE06, r²SCAN+rVV10 and rev-vdW-DF2 that metal has a cohesion of about 3.0, 4.4 and 4.0 eV an atom.", "HSE06 suits metals poorly, so its formation energies that rest on metallic vanadium are less sure, though the levels don't rest on that. In HSE06, r²SCAN+rVV10 and rev-vdW-DF2 that metal has a cohesion of about 3.5, 4.9 and 5.6 eV an atom.", "At the charge +2, HSE06 didn't hold a further hole at the defect.", "At the charge -2, HSE06 didn't hold a further electron at the defect.", "In HSE06 the charge +1 is stable over less than 0.15 eV, which is within the method's error."], "host_values": {"lattice_constants_Å": {"HSE06": [5.427, 5.524], "r²SCAN+rVV10": [5.407, 5.526], "rev-vdW-DF2": [5.435, 5.551]}, "bonds_in_HSE06_Å": {"S–S": [2.08], "Pd–S": [2.31, 2.32]}, "band_gap_eV": {"HSE06": 2.19, "screened hybrid": 2.76, "r²SCAN+rVV10": 1.44, "rev-vdW-DF2": 1.3, "r²SCAN+rVV10 with spin–orbit coupling": 1.41, "G₀W₀ from r²SCAN, on HSE06's structure": 2.49}, "valence_band_from_the_vacuum_eV": {"HSE06": -6.2, "screened hybrid": -6.53, "r²SCAN+rVV10": -5.75, "rev-vdW-DF2": -5.78, "r²SCAN+rVV10 with spin–orbit coupling": -5.75}, "static_screening_length_in_r²SCAN+rVV10_Å": 24.8, "formation_energy_eV_per_formula_unit": {"HSE06": -1.29, "r²SCAN+rVV10": -0.65, "rev-vdW-DF2": -0.58}}, "formation_energy_when_neutral_eV": {"from non-magnetic bcc V and fcc Pd": {"HSE06": -0.55, "r²SCAN+rVV10": -0.03, "rev-vdW-DF2": 0.68}, "on the two limits": "They are lower bounds, since a guest's own compounds with the host's elements may form first, which can raise them by several eV.", "S-rich, with V from non-magnetic bcc V": {"HSE06": -1.84, "r²SCAN+rVV10": -0.68, "rev-vdW-DF2": 0.1}, "Pd-rich, with V from non-magnetic bcc V": {"HSE06": -0.55, "r²SCAN+rVV10": -0.03, "rev-vdW-DF2": 0.68}}, "charge_with_the_Fermi_level_at_mid_gap": {"HSE06": "0", "screened hybrid": "0", "r²SCAN+rVV10": "0", "rev-vdW-DF2": "0"}, "charges_stable_within_the_gap": {"HSE06": [1, 0], "screened hybrid": [1, 0, -1]}, "charge_transition_levels": [{"transition": "(+1/0)", "from_the_vacuum_eV": {"HSE06": -6.18, "screened hybrid": -6.04, "r²SCAN+rVV10": -5.78, "rev-vdW-DF2": -5.7, "r²SCAN+rVV10 with spin–orbit coupling": -5.78}, "above_the_valence_band_eV": {"HSE06": 0.03, "screened hybrid": 0.49, "r²SCAN+rVV10": -0.03, "rev-vdW-DF2": 0.08, "r²SCAN+rVV10 with spin–orbit coupling": -0.04}, "below_the_conduction_band_eV": {"HSE06": 2.16, "screened hybrid": 2.27, "r²SCAN+rVV10": 1.47, "rev-vdW-DF2": 1.21, "r²SCAN+rVV10 with spin–orbit coupling": 1.45}}, {"transition": "(0/-1)", "from_the_vacuum_eV": {"HSE06": -3.82, "screened hybrid": -4.12, "r²SCAN+rVV10": -4.33, "rev-vdW-DF2": -4.7, "r²SCAN+rVV10 with spin–orbit coupling": -4.33}, "above_the_valence_band_eV": {"HSE06": 2.39, "screened hybrid": 2.41, "r²SCAN+rVV10": 1.43, "rev-vdW-DF2": 1.08, "r²SCAN+rVV10 with spin–orbit coupling": 1.42}, "below_the_conduction_band_eV": {"HSE06": -0.2, "screened hybrid": 0.35, "r²SCAN+rVV10": 0.01, "rev-vdW-DF2": 0.22, "r²SCAN+rVV10 with spin–orbit coupling": 0.0}}], "agreement_of_the_methods": "HSE06, r²SCAN+rVV10 and rev-vdW-DF2 disagree on the sign of the formation energy from the elements, and span 1.23 eV, or 181% of the largest. HSE06, screened hybrid, r²SCAN+rVV10 and rev-vdW-DF2 agree on its charge at mid-gap. From the vacuum, the 4 functionals' (+1/0) levels span 0.48 eV, or 22% of HSE06's gap. From the vacuum, the 4 functionals' (0/-1) levels span 0.88 eV, or 40% of HSE06's gap.", "states": [{"charge": 1, "method": "HSE06", "net_spin_μB": 2, "structure": "One V lies 0.44 Å along the normal and 0.37 Å sideways from a site of Pd, with 5 S at 2.34, 2.38, 2.40, 2.43 and 2.75 Å. The sheet bends by 0.3 Å across the cell.", "largest_moments_μB": ["V 2.10"], "Bader_charges_e": ["V +1.49"], "one_electron_levels_in_the_gap_eV": {"HSE06": ["1.42 (×2): up, empty, 60% on V, 30% on S, 10% on Pd", "2.12: up, empty, 52% on S, 46% on Pd", "1.81: down, empty, 49% on S, 30% on Pd, 21% on V", "2.08: down, empty, 49% on S, 41% on Pd, 10% on V", "2.13: down, empty, 53% on S, 45% on Pd"], "r²SCAN+rVV10 with spin–orbit coupling": ["0.63: empty", "0.79: empty", "1.08: empty", "1.32: empty", "1.37 (×2): empty"]}, "charge_correction_eV": 0.74, "nearest_atoms": ["V 0.00 0.00 0.19", "S -2.36 -0.54 0.44", "S -0.85 2.18 0.28", "S 1.82 0.73 -1.16", "S 0.18 -2.10 -0.95", "S 2.71 -0.47 0.30", "S -3.61 0.71 -0.66", "S -0.89 -3.27 0.42", "Pd 2.31 -2.69 -0.25"]}, {"charge": 0, "method": "HSE06", "net_spin_μB": 3, "structure": "One V lies on a site of Pd, with 4 S at 2.42 (×2) and 2.45 (×2) Å. The sheet bends by 0.2 Å across the cell.", "largest_moments_μB": ["V 2.68"], "Bader_charges_e": ["V +1.36"], "one_electron_levels_in_the_gap_eV": {"HSE06": [], "r²SCAN+rVV10 with spin–orbit coupling": ["0.05 (×2): filled", "1.29: empty"]}, "nearest_atoms": ["V 0.00 0.00 0.00", "S -0.54 2.23 0.77", "S 0.54 -2.23 -0.77", "S -2.19 -0.66 0.88", "S 2.18 0.66 -0.88", "S 3.25 -0.60 0.40", "S -3.25 0.60 -0.40", "S 0.53 3.39 -0.60", "S -0.53 -3.40 0.59"], "next_states_found": [{"higher_by_eV": {"HSE06": 0.99}, "net_spin_μB": 1, "structure": "One S lies 1.08 Å outwards and 0.50 Å sideways from a site of S, with 1 V at 2.09 Å and 1 Pd at 2.38 Å. From it, that site's other neighbours are 1 S at 3.25 Å. One V lies 0.08 Å along the normal and 0.87 Å sideways from a site of Pd, with 5 S at 2.09, 2.40 (×2), 2.51 and 2.81 Å and 2 Pd at 3.25 and 3.44 Å. Those two sites are 2.32 Å apart. The sheet bends by 0.5 Å across the cell."}]}, {"charge": -1, "method": "HSE06", "net_spin_μB": 2, "structure": "One S lies 1.28 Å outwards and 0.41 Å sideways from a site of S, with 1 V at 2.14 Å and 1 Pd at 2.36 Å. From it, that site's other neighbours are 1 S at 3.48 Å. One V lies 0.46 Å inwards and 0.91 Å sideways from a site of S, with 4 S at 2.14, 2.35, 2.48 and 2.52 Å and 2 Pd at 2.96 and 3.38 Å. A site of Pd is empty, and around it S–S is 3.30 and 3.61 Å, against 3.18 and 3.37 Å in the perfect sheet. Those two sites are 2.32 Å apart. The sheet bends by 0.4 Å across the cell.", "largest_moments_μB": ["V 1.96", "S -0.10"], "Bader_charges_e": ["S -0.68", "V +1.48"], "one_electron_levels_in_the_gap_eV": {"HSE06": ["0.10: up, filled, 69% on S, 22% on Pd, 8% on V", "0.27: up, filled, 60% on S, 25% on V, 14% on Pd", "0.44: up, filled, 69% on S, 18% on Pd, 13% on V", "0.08: down, filled, 71% on S, 27% on Pd", "0.36: down, filled, 77% on S, 22% on Pd"], "r²SCAN+rVV10 with spin–orbit coupling": ["0.05 (×2): filled", "0.16: filled", "0.29: filled", "0.41: filled", "0.67: filled"]}, "charge_correction_eV": 0.76, "nearest_atoms": ["S -0.77 -0.55 2.17", "V 0.10 0.23 0.37", "S 1.78 -1.59 -0.11", "S -1.80 1.08 -0.72", "Pd -1.26 -2.37 0.76", "S 0.72 2.58 0.82", "S 3.61 1.08 -0.74", "S -3.28 -1.70 -0.17", "S 0.92 -3.03 1.14", "Pd -3.94 0.47 0.10", "S 1.90 3.70 -0.51", "S 4.67 -0.06 0.60", "Pd -1.34 3.26 -0.03"], "next_states_found": [{"higher_by_eV": {"HSE06": 0.14}, "net_spin_μB": 2, "structure": "One S lies 1.06 Å outwards and 0.56 Å sideways from a site of S, with 1 V at 2.17 Å and 1 Pd at 2.34 Å. From it, that site's other neighbours are 1 S at 3.32 Å. One V lies 0.08 Å along the normal and 0.81 Å sideways from a site of Pd, with 5 S at 2.17, 2.43, 2.46, 2.64 and 2.80 Å and 2 Pd at 3.39 and 3.47 Å. Those two sites are 2.32 Å apart. The sheet bends by 0.5 Å across the cell."}, {"higher_by_eV": {"HSE06": 0.2}, "net_spin_μB": 2, "structure": "One V lies on a site of Pd, with 4 S at 2.38 (×2) and 2.41 (×2) Å. The sheet bends by 0.2 Å across the cell."}]}], "lowest_neutral_shapes_of_the_search": [{"method": "r²SCAN+rVV10, roughly, in the small cell", "above_the_lowest_eV": 0.0, "net_spin_μB": 3, "structure": "One V lies on a site of Pd, with 4 S at 2.38 (×2) and 2.43 (×2) Å. The sheet bends by 0.2 Å across the cell."}, {"method": "r²SCAN+rVV10, roughly, in the small cell", "above_the_lowest_eV": 0.22, "net_spin_μB": 1, "structure": "One S lies 1.05 Å outwards and 0.41 Å sideways from a site of S, with 1 V at 2.11 Å and 1 Pd at 2.36 Å. From it, that site's other neighbours are 1 S at 3.26 Å. One V lies 0.06 Å along the normal and 0.97 Å sideways from a site of Pd, with 5 S at 2.11, 2.34, 2.36, 2.52 and 3.01 Å and 2 Pd at 3.25 and 3.31 Å. Those two sites are 2.32 Å apart. The sheet bends by 0.4 Å across the cell."}, {"method": "r²SCAN+rVV10, roughly, in the small cell", "above_the_lowest_eV": 0.22, "net_spin_μB": 1, "structure": "One S lies 1.10 Å outwards and 0.32 Å sideways from a site of S, with 1 V at 2.10 Å and 1 Pd at 2.36 Å. From it, that site's other neighbours are 1 S at 3.31 Å. One V lies 0.12 Å along the normal and 1.21 Å sideways from a site of Pd, with 4 S at 2.10, 2.28, 2.31 and 2.54 Å and 2 Pd at 3.13 and 3.17 Å. From it, that site's other neighbours are 1 S at 3.49 Å. Those two sites are 2.33 Å apart. The sheet bends by 0.3 Å across the cell."}, {"method": "r²SCAN+rVV10, roughly, in the small cell", "above_the_lowest_eV": 1.66, "net_spin_μB": 5, "structure": "One V lies 0.21 Å along the normal and 0.52 Å sideways from a site of Pd, with 5 S at 2.37, 2.43, 2.47, 2.57 and 2.62 Å. Of the host's atoms, these have drawn apart: S–S from 2.10 to 2.75 Å. The sheet bends by 0.4 Å across the cell."}], "run_times": ["r²SCAN+rVV10 single point in our DFT code (48 atoms): 17 s on 4 vCPUs (AMD EPYC).", "r²SCAN+rVV10 rough relaxations of the search, up to eight in turn, in our DFT code, 22 runs (48 atoms): 156 to 2,347 s each on 4 vCPUs (AMD EPYC 9755).", "relaxations with a learned potential, and not DFT (48 atoms): 3 s on one shared H100.", "r²SCAN+rVV10 single point in our DFT code, 5 runs (72 atoms): 18 to 183 s each on 16 vCPUs (AMD EPYC, AMD EPYC 9755).", "r²SCAN+rVV10 relaxation in our DFT code, 10 runs (72 atoms): 188 to 249 s each on 16 vCPUs (AMD EPYC 9755).", "HSE06 single point in our DFT code (72 atoms): 10 s on one H200.", "HSE06 relaxation in our DFT code, 14 runs (72 atoms): 14 to 29 s each on one H100.", "HSE06 search for a lower electronic state in our DFT code, 3 runs (72 atoms): 29 to 50 s each on one H100.", "r²SCAN+rVV10 search for a lower electronic state in our DFT code, 3 runs (72 atoms): 239 to 490 s each on 16 vCPUs (AMD EPYC 9755).", "screened hybrid single point in our DFT code (72 atoms): 20 s on one H100.", "screened hybrid single point with a search for a lower electronic state in our DFT code, 3 runs (72 atoms): 57 to 75 s each on one H100.", "rev-vdW-DF2 single point in our DFT code (72 atoms): 16 s on 16 vCPUs (AMD EPYC).", "rev-vdW-DF2 relaxation with a search for a lower electronic state in our DFT code, 3 runs (72 atoms): 235 to 264 s each on 16 vCPUs (AMD EPYC 9755).", "r²SCAN+rVV10 spin–orbit single point in our DFT code (72 atoms): 13 s on one H100.", "r²SCAN+rVV10 spin–orbit single point with a search for a lower electronic state in our DFT code, 3 runs (72 atoms): 23 to 28 s each on one H100."]}